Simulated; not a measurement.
{"formula": "PbCd2NpO6", "space_group": "R3", "property": "orbital make-up of the electronic states", "method": {"name": "r²SCAN+U (U = 1 eV on Np), with Löwdin's projections of the states", "program": "dft", "known_error": "We haven't tested it with a U on an f shell, and without a U another choice of orbitals often changes a share by 10 to 60% of itself, and typically moves a centre by 0.1 eV, or by 0.3 for an early metal's d and 0.7 for a metal's p."}, "notes": ["The DFT code projects the states on free atoms' orbitals, made orthogonal by Löwdin's method, and our own script averages over energy, so counts and shares are approximate.", "A shell's centre is the mean energy of the middle 80% of its filled states, over all its element's atoms, and its marks are the means around their 10% and 90% points. Its count includes its share of the bonds, so a formally empty shell has one too.", "What a shell has below the lowest energy that is counted, as in the 2s bands of N, O and F, is left out, so its count can be short.", "In our tests against measurement (in arXiv:1505.05245 and arXiv:2007.11150), r²SCAN put the d states of Zn and Cd 1.6 to 3.2 eV too high.", "Energies are from the valence-band top, and states are counted down to −12 eV, or −17 for Pb 6s and Cd 4d. A shell may have gaps between its marks, so its centre is a mean and needn't be a level. Weight in a distant band can pull a mark far out, and the centre too.", "The U lowers the filled states of the shell that it acts on and raises the empty ones, so these figures depend on its size.", "In reality the 5f states of Np are much changed by spin–orbit coupling and by correlation, which are left out, so their figures are only a rough guide.", "The shares of the highest filled and the lowest empty state are means over any states that are degenerate with them. Those within 0.3 eV can differ, since a flatter band nearby can outweigh that state.", "The rest of the states lies in shells that aren't named, such as most elements' outer s, or in no orbital, as between the atoms. Most metals' empty p shells aren't projected on, so their neighbours' counts and shares take in part of that weight.", "The d shell of Np is wide enough to take in part of the neighbours' states, so its weight in the filled states can be too high.", "These states are calculated without spin–orbit coupling, which would split Pb 6p.", "The remaining notes are on the crystal's structure and ground state.", "The ground state's moments on neptunium are the spins alone, without the orbital moments that spin–orbit coupling brings. The real moments on neptunium, and their order, may be quite different, or they may vanish.", "With spin–orbit coupling a gap in r²SCAN+U is usually too narrow, so it needn't be nearer the real one than the gap without.", "r²SCAN+U can choose the wrong magnetic order, or give one to a crystal that really has none."], "caution": "The crystal's structure or ground state is in some doubt; see the notes after the results.", "structure": {"cell": {"a": 5.794, "c": 15.598}, "sites": [["Pb", "3a", 0, 0, 0], ["Cd", "3a", 0, 0, 0.2118], ["Cd", "3a", 0, 0, 0.7261], ["Np", "3a", 0, 0, 0.5154], ["O", "9b", 0.0318, 0.3509, 0.1135], ["O", "9b", 0.0607, 0.678, 0.2667]], "relaxed_in": "r²SCAN+U (U = 1 eV on Np)", "starting_structure": "a calculated one from the Alexandria database"}, "values": {"filled_shells": {"Pb 6s": {"electrons_per_atom": 1.8, "centre_eV": -5.44, "lower_mark_eV": -7.8, "upper_mark_eV": -0.2}, "Pb 6p": {"electrons_per_atom": 0.9, "centre_eV": -3.45, "lower_mark_eV": -5.2, "upper_mark_eV": -1.6}, "Cd 4d": {"electrons_per_atom": 9.9, "centre_eV": -7.09, "lower_mark_eV": -7.4, "upper_mark_eV": -5.8}, "Np 6d": {"electrons_per_atom": 1.7, "centre_eV": -3.79, "lower_mark_eV": -6.0, "upper_mark_eV": -2.1}, "Np 5f": {"electrons_per_atom": 3.6, "centre_eV": -1.76, "lower_mark_eV": -3.5, "upper_mark_eV": -0.6}, "O 2p": {"electrons_per_atom": 4.8, "centre_eV": -2.52, "lower_mark_eV": -5.0, "upper_mark_eV": -0.9}}, "shares_within_0.3_eV_of_the_valence_band_top_percent": {"O 2p": 57, "Pb 6s": 19, "Np 5f": 13, "Np 6d": 2, "Cd 4d": 1, "the rest": 8}, "shares_within_0.3_eV_of_the_conduction_band_bottom_percent": {"Np 5f": 83, "O 2p": 10, "Pb 6p": 2, "the rest": 4}, "shares_of_the_highest_filled_state_percent": {"O 2p": 54, "Np 5f": 19, "Pb 6s": 19, "Cd 4d": 1, "the rest": 6}, "shares_of_the_lowest_empty_state_percent": {"Np 5f": 83, "O 2p": 4, "Pb 6p": 3, "the rest": 10}}, "ground_state": {"method": "r²SCAN+U", "program": "dft", "energy_above_hull_meV_per_atom": 56, "magnetic_order": "antiferromagnetic"}, "notes_on_the_results": {"notes": ["The remaining notes are on the crystal's structure and ground state.", "The electrons with a U may settle in several states, and this is the lowest that a search found in this cell."]}, "run_times": {"this_property": ["r²SCAN+U single point with density of states (20 atoms, 75 k-points, 726-point k-mesh for the density of states, spin-polarised): 9.4 min on 16 vCPUs (Intel Xeon)."]}}